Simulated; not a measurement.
{"formula": "Sc2MgRh5Si2", "space_group": "P4/mbm", "property": "electric field gradients and quadrupole couplings", "method": {"name": "r²SCAN", "program": "dft", "known_error": "In our tests on 74 crystals, 83 quadrupole couplings of various elements lay typically 10% from the measured ones, and within 25% four times in five, though small ones can be far off."}, "notes": ["The gradients are for atoms at rest. Vzz is the tensor's principal value of largest size. A coupling is the size of eQVzz/h, for the isotope's tabulated quadrupole moment Q (Stone, IAEA, INDC(NDS)-0833, 2021). A site's number counts its element's sites in the structure's order."], "caution": "Some of these results are doubtful; see the notes after them.", "values": {"sites": {"Sc": {"Vzz_1e21_V_per_m2": -2.11, "asymmetry": 0.34, "Vzz_axis": "at right angles to c (towards a neighbouring Si)", "isotope": "45Sc", "quadrupole_coupling_size_MHz": 11.2, "highest_NQR_line_MHz": 2.38}, "Mg": {"Vzz_1e21_V_per_m2": 0.02}, "Rh1": {"Vzz_1e21_V_per_m2": 5.14, "asymmetry": 0.87}, "Rh2": {"Vzz_1e21_V_per_m2": 5.5, "asymmetry": 0.2}, "Si": {"Vzz_1e21_V_per_m2": -1.64, "asymmetry": 0.49}}}, "structure": {"cell": {"a": 9.54, "c": 3.356}, "sites": [["Sc", "4g", 0.1727, 0.6727, 0], ["Mg", "2a", 0, 0, 0], ["Rh", "2c", 0, 0.5, 0.5], ["Rh", "8j", 0.071, 0.2124, 0.5], ["Si", "4g", 0.3731, 0.8731, 0]], "relaxed_in": "r²SCAN", "starting_structure": "a calculated one from the Alexandria database"}, "ground_state": {"method": "r²SCAN", "program": "dft", "energy_above_hull_meV_per_atom": 3, "magnetic_order": "none"}, "notes_on_the_results": {"notes": ["At Mg, Rh1, Rh2 and Si, a coarser mesh of k-points may change the gradient by up to a quarter, or by 0.04 × 10²¹ V/m² where it is small.", "At Mg the asymmetry comes out as 0.00, and 25Mg's coupling and highest NQR line as 0.088 and 0.026 MHz. Only Vzz is given as a value, and it shows only that the gradient is near zero, since in a metal so small a one may be mostly the k-mesh's noise.", "Where the asymmetry is near 1, Vzz's sign and axis say little."]}, "run_times": {"this_property": ["r²SCAN single point with electric field gradients, 2 runs (20 atoms): 19 s (288 k-points) and 31 s (600 k-points) on 16 vCPUs (Intel Xeon)."]}}